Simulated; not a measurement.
{"material": "amorphous SiO₂/largely crystalline HfO₂ with an oxide layer of Nb", "family": "dipole layers between amorphous silica and largely crystalline hafnia", "design": {"dopant": "Nb", "codopant": null, "share": 50}, "added_cations_1e14_per_cm2": {"Nb": 7.26}, "method": "Learned potentials made this structure. NEP89 quenched the two films, and PET-MAD relaxed them, and then, with every mass set to 25 u, melted the middle of the stack at 5000 K, held it at 3200 K for 4.5 ps, cooled it to 1400 K in 9 ps and then to 100 K, and relaxed it. r²SCAN at 500 eV (PAW, Γ point, dipole correction) then relaxed it for up to 12 steps, towards 0.12 eV/Å. Atoms tagged 0 stayed where the potentials put them, and those tagged 2 moved as one body. The undoped stacks' and crystalline oxides' values were calculated beforehand in the DFT code, with the same PAW files. A threshold shift is the vacuum step of a blank, which is the same stack with a layer of HfO₂, less this stack's.", "check_against_measurements": "This method missed its check: for six elements, differences between mean shifts were 0.32 V off, where 0.25 was allowed and predicting no change gives 0.44. That supports a large change's direction, and not its size. The other quantities are unchecked. No measured shift was compared for Nb.", "limits": "There is no silicon channel, gate metal or fixed charge, and the layer was put at the interface by hand. The potentials have no explicit long-range electrostatics. PET-MAD's energies favour large dipoles more than r²SCAN's do, so it probably exaggerates differences between layers. The slab's free faces can set its gap. The melt's height is fixed by an assumed volume for each oxide, which the added thickness mostly repeats.", "note": "This is one small glass. Its step scatters from glass to glass by 0.6 to 1.2 V, depending on the layer, so only the mean of many is a prediction. A state's shares are as the DFT code divides it among the atoms, and another division would give other shares.", "zero_of_the_shifts": "The blank only adds HfO₂ to HfO₂, which should shift nothing, yet its vacuum step lies 0.26 ± 0.05 V from that of the stack with no layer, for an unknown cause. So the zero of these shifts is unsure by about that much, and those from the blank were mostly more negative than the measured ones. This layer's mean shift is negative from the blank and positive from the stack with no layer, so the calculation doesn't show which way it moves a threshold.", "threshold_shift_of_all_cells_V": {"mean": -0.194, "standard_error": 0.054, "cells": 128, "mean_from_the_stack_with_no_layer": 0.071}, "r2SCAN": {"vacuum_step_hafnia_less_silica_eV": -1.502, "slab_gap_eV": 3.854, "highest_filled_state_shares": {"Si": 0.01, "O": 0.96, "Hf": 0.01, "Nb": 0.02}, "lowest_empty_state_shares": {"Si": 0.02, "O": 0.33, "Hf": 0.03, "Nb": 0.62}, "threshold_shift_V": 0.261, "largest_force_left_eV_per_angstrom": 0.102, "dopants": {"Nb": {"effective_coordination_number": 4.74, "oxygen_bond_angstrom": 1.917, "share_of_its_oxygens_on_Si": 0.32, "share_of_its_oxygens_on_Hf": 0.53}}, "Si_O_Si_bridges": 42, "oxygens_on_one_Si": 12, "O_O_bonds": 0}, "structure_from_the_learned_potentials": {"cell_angstrom": [10.5, 10.5, 30.0], "elements": "Si Si O O O O Si Si O Si Si Si O O Si O O O O O Si Si Si O Si Si O O Si Si O Si O O O O O Si Si O O O O O O O O O O O Si O Si O O O Si O O O Si O O O O O O O O Si Si O O O O O Hf Hf Hf O O O Hf O O O O O Hf O Hf O Hf O O O O Hf O O Hf O Hf Hf Hf O O Hf Hf O Hf O O O O O Hf O O O O O Hf Hf Hf O Hf O Hf O O O O O O Hf O O O O O Hf O Hf O O O Nb Nb O O Nb O O O O Nb O O O Nb Nb O Nb O O O Nb O O O O", "tags": "1110111010001000001010101001111100010000111001100100101001011110011001011121111112121222212121211222122211121122221211122121211222111122222211211111111111111111111111111111", "positions_angstrom": [[10.123, 9.433, 13.478], [8.131, 1.11, 9.366], [1.773, 5.658, 9.643], [2.651, 1.291, 7.377], [1.227, 9.462, 13.208], [6.734, 8.773, 12.822], [2.586, 8.665, 12.791], [8.625, 1.405, 6.267], [4.334, 5.584, 12.596], [2.862, 2.906, 7.307], [1.826, 6.92, 8.66], [10.411, 3.842, 6.218], [2.213, 7.073, 12.895], [6.499, 3.457, 7.541], [7.624, 4.631, 7.585], [4.256, 3.054, 6.386], [7.015, 5.874, 6.761], [8.949, 10.359, 5.845], [7.537, 8.052, 10.379], [7.37, 8.236, 5.719], [0.482, 1.646, 10.597], [3.783, 0.12, 7.414], [1.995, 4.062, 9.802], [3.461, 9.398, 6.383], [7.934, 8.064, 11.966], [7.291, 8.768, 8.925], [8.755, 1.414, 7.911], [4.558, 2.939, 12.922], [4.237, 2.207, 14.355], [7.331, 3.912, 10.355], [4.848, 0.726, 14.282], [3.065, 5.861, 13.555], [2.096, 7.242, 5.514], [6.136, 8.044, 8.035], [7.091, 1.838, 5.781], [8.144, 2.811, 14.261], [9.135, 4.276, 7.13], [0.604, 6.722, 6.001], [6.324, 7.329, 6.572], [3.176, 3.6, 8.766], [3.817, 2.195, 20.871], [9.558, 0.415, 13.781], [7.254, 2.357, 9.893], [7.843, 4.937, 9.149], [9.776, 2.42, 5.636], [9.335, 8.854, 12.17], [1.586, 8.387, 9.336], [1.421, 3.504, 6.801], [3.222, 7.095, 7.837], [0.758, 2.217, 12.145], [3.409, 7.758, 6.359], [8.639, 8.682, 7.966], [5.322, 4.319, 12.524], [4.869, 7.239, 5.85], [3.051, 9.145, 11.311], [10.0, 7.893, 5.736], [8.78, 8.806, 6.318], [1.532, 0.462, 10.169], [7.026, 10.352, 9.173], [5.889, 4.292, 11.004], [1.308, 3.723, 12.617], [8.351, 3.991, 11.604], [0.757, 2.979, 9.648], [5.224, 0.85, 7.19], [3.758, 9.966, 8.875], [10.415, 4.524, 12.993], [2.32, 4.021, 11.375], [0.204, 5.249, 5.381], [0.657, 6.54, 7.619], [2.476, 9.65, 9.894], [5.748, 2.313, 6.669], [9.467, 1.048, 10.347], [4.981, 3.107, 15.474], [3.08, 3.968, 19.543], [7.981, 2.407, 24.614], [8.757, 0.731, 18.926], [7.415, 5.819, 19.014], [4.886, 4.116, 20.526], [5.102, 7.705, 20.519], [1.557, 7.681, 19.245], [6.151, 5.663, 16.787], [2.732, 5.911, 24.607], [10.477, 7.698, 20.54], [10.423, 2.409, 24.557], [0.299, 3.512, 16.053], [7.983, 5.905, 24.609], [2.725, 9.41, 24.611], [10.377, 7.662, 22.6], [9.128, 7.658, 24.186], [9.062, 9.102, 20.18], [6.541, 9.406, 23.086], [1.024, 2.457, 20.855], [9.129, 0.656, 24.189], [3.807, 8.248, 17.558], [7.654, 4.153, 22.797], [3.582, 0.728, 18.883], [0.905, 9.457, 21.053], [3.875, 0.658, 24.187], [5.127, 0.656, 22.602], [7.656, 0.654, 22.8], [6.739, 3.956, 15.735], [5.128, 7.656, 22.6], [3.875, 7.659, 24.184], [3.878, 4.158, 24.188], [10.137, 0.612, 20.429], [6.345, 9.452, 20.941], [1.028, 5.813, 20.967], [1.292, 5.911, 23.08], [7.529, 9.556, 18.946], [8.851, 6.602, 17.712], [6.541, 5.905, 23.085], [7.655, 7.658, 22.798], [5.127, 4.157, 22.604], [10.379, 0.658, 22.601], [1.099, 0.629, 19.09], [10.424, 5.91, 24.554], [2.299, 5.806, 19.109], [8.576, 5.058, 15.321], [9.014, 2.543, 20.566], [2.405, 7.662, 22.792], [2.406, 0.661, 22.795], [3.829, 9.207, 20.195], [6.54, 2.404, 23.087], [7.544, 2.393, 19.086], [1.289, 9.411, 23.081], [6.168, 4.106, 18.973], [4.964, 0.53, 20.442], [10.419, 9.411, 24.556], [1.292, 2.41, 23.083], [2.73, 2.41, 24.612], [0.429, 6.355, 16.32], [9.772, 8.463, 14.748], [8.996, 6.056, 20.375], [6.331, 5.835, 20.92], [5.166, 9.406, 24.554], [9.128, 4.155, 24.184], [5.172, 2.406, 24.56], [5.174, 5.91, 24.56], [7.977, 9.407, 24.619], [2.406, 4.16, 22.797], [3.894, 6.114, 20.347], [10.05, 4.296, 20.392], [10.378, 4.156, 22.598], [2.423, 9.462, 18.409], [6.254, 0.656, 18.882], [2.214, 4.487, 13.774], [0.603, 4.708, 18.646], [10.011, 4.89, 16.894], [8.559, 1.277, 15.218], [3.422, 5.671, 17.494], [5.676, 8.28, 15.608], [8.594, 4.837, 13.296], [10.183, 1.024, 16.223], [8.242, 9.093, 17.166], [8.692, 4.144, 18.557], [6.31, 2.38, 20.876], [4.562, 6.798, 16.562], [3.907, 8.904, 13.681], [2.309, 0.084, 16.648], [7.586, 2.451, 16.799], [5.666, 9.487, 14.257], [9.723, 8.063, 16.617], [6.444, 7.667, 18.96], [2.425, 2.133, 19.47], [2.185, 2.62, 17.609], [8.226, 6.56, 12.595], [3.69, 6.364, 14.972], [1.516, 1.655, 16.175], [6.518, 4.606, 13.638], [7.196, 0.044, 15.054], [0.522, 8.939, 17.451], [2.62, 2.049, 14.652]]}, "structure_after_r2SCAN": {"cell_angstrom": [10.5, 10.5, 30.0], "elements": "Si Si O O O O Si Si O Si Si Si O O Si O O O O O Si Si Si O Si Si O O Si Si O Si O O O O O Si Si O O O O O O O O O O O Si O Si O O O Si O O O Si O O O O O O O O Si Si O O O O O Hf Hf Hf O O O Hf O O O O O Hf O Hf O Hf O O O O Hf O O Hf O Hf Hf Hf O O Hf Hf O Hf O O O O O Hf O O O O O Hf Hf Hf O Hf O Hf O O O O O O Hf O O O O O Hf O Hf O O O Nb Nb O O Nb O O O O Nb O O O Nb Nb O Nb O O O Nb O O O O", "tags": "1110111010001000001010101001111100010000111001100100101001011110011001011121111112121222212121211222122211121122221211122121211222111122222211211111111111111111111111111111", "positions_angstrom": [[10.3, 9.238, 13.272], [8.152, 1.09, 9.366], [1.771, 5.653, 9.643], [2.651, 1.291, 7.377], [1.415, 9.402, 13.15], [7.001, 8.732, 12.706], [2.75, 8.566, 12.727], [8.625, 1.405, 6.267], [4.438, 5.523, 12.551], [2.862, 2.906, 7.307], [1.826, 6.92, 8.66], [10.411, 3.842, 6.218], [2.325, 6.991, 12.874], [6.499, 3.457, 7.541], [7.624, 4.631, 7.585], [4.256, 3.054, 6.386], [7.015, 5.874, 6.761], [8.949, 10.359, 5.845], [7.596, 7.963, 10.3], [7.37, 8.236, 5.719], [0.513, 1.62, 10.604], [3.783, 0.12, 7.414], [2.003, 4.06, 9.8], [3.461, 9.398, 6.383], [8.124, 7.932, 11.831], [7.291, 8.768, 8.925], [8.755, 1.414, 7.911], [4.672, 2.872, 12.779], [4.419, 2.039, 14.159], [7.398, 3.87, 10.315], [5.13, 0.613, 13.982], [3.184, 5.783, 13.53], [2.096, 7.242, 5.514], [6.136, 8.044, 8.035], [7.091, 1.838, 5.781], [8.286, 2.642, 14.055], [9.135, 4.276, 7.13], [0.604, 6.722, 6.001], [6.324, 7.329, 6.572], [3.176, 3.6, 8.766], [4.112, 1.866, 20.57], [9.635, 0.195, 13.487], [7.254, 2.328, 9.856], [7.843, 4.937, 9.149], [9.776, 2.42, 5.636], [9.596, 8.612, 11.934], [1.57, 8.389, 9.316], [1.421, 3.504, 6.801], [3.222, 7.095, 7.837], [0.844, 2.173, 12.147], [3.409, 7.758, 6.359], [8.639, 8.682, 7.966], [5.427, 4.267, 12.464], [4.869, 7.239, 5.85], [3.144, 9.041, 11.232], [10.0, 7.893, 5.736], [8.78, 8.806, 6.318], [1.562, 0.429, 10.2], [7.026, 10.352, 9.173], [5.988, 4.308, 10.957], [1.431, 3.664, 12.607], [8.478, 3.862, 11.514], [0.772, 2.965, 9.663], [5.224, 0.85, 7.19], [3.758, 9.966, 8.875], [10.549, 4.496, 12.917], [2.405, 3.991, 11.35], [0.204, 5.249, 5.381], [0.657, 6.54, 7.619], [2.492, 9.622, 9.885], [5.748, 2.313, 6.669], [9.494, 1.033, 10.339], [5.151, 2.877, 15.34], [3.491, 3.602, 19.116], [8.306, 2.047, 24.282], [9.021, 0.366, 18.62], [7.69, 5.49, 18.715], [5.211, 3.753, 20.204], [5.341, 7.362, 20.204], [1.857, 7.295, 18.926], [6.476, 5.444, 16.608], [3.056, 5.552, 24.276], [10.76, 7.336, 20.207], [10.748, 2.05, 24.225], [0.459, 3.154, 15.76], [8.308, 5.546, 24.277], [3.049, 9.051, 24.28], [10.702, 7.303, 22.268], [9.452, 7.299, 23.855], [9.35, 8.755, 19.885], [6.866, 9.047, 22.755], [1.355, 2.145, 20.545], [9.453, 0.296, 23.857], [4.144, 8.042, 17.436], [7.979, 3.794, 22.466], [3.832, 0.377, 18.598], [1.229, 9.1, 20.684], [4.2, 0.298, 23.855], [5.452, 0.297, 22.27], [7.981, 0.295, 22.469], [6.916, 3.698, 15.589], [5.452, 7.296, 22.268], [4.2, 7.3, 23.852], [4.202, 3.799, 23.857], [10.411, 0.245, 20.108], [6.636, 9.087, 20.611], [1.331, 5.45, 20.654], [1.616, 5.552, 22.749], [7.79, 9.208, 18.668], [9.201, 6.298, 17.519], [6.866, 5.546, 22.754], [7.98, 7.299, 22.467], [5.452, 3.798, 22.272], [10.703, 0.298, 22.269], [1.343, 0.346, 18.761], [10.749, 5.551, 24.222], [2.612, 5.434, 18.854], [8.77, 4.829, 15.186], [9.338, 2.174, 20.246], [2.73, 7.303, 22.461], [2.731, 0.302, 22.464], [4.088, 8.892, 20.011], [6.865, 2.045, 22.755], [7.84, 2.038, 18.78], [1.613, 9.052, 22.75], [6.467, 3.75, 18.63], [5.232, 0.182, 20.136], [10.744, 9.052, 24.224], [1.617, 2.051, 22.752], [3.055, 2.051, 24.281], [0.686, 6.038, 16.009], [9.972, 8.221, 14.502], [9.298, 5.71, 20.097], [6.638, 5.486, 20.584], [5.491, 9.047, 24.223], [9.453, 3.796, 23.852], [5.497, 2.047, 24.229], [5.498, 5.551, 24.228], [8.301, 9.048, 24.288], [2.731, 3.801, 22.466], [4.163, 5.736, 20.147], [10.342, 3.948, 20.092], [10.703, 3.797, 22.267], [2.628, 9.146, 18.193], [6.52, 0.309, 18.577], [2.354, 4.394, 13.768], [0.926, 4.336, 18.352], [10.295, 4.572, 16.646], [8.767, 1.082, 14.975], [3.795, 5.452, 17.297], [5.926, 8.11, 15.426], [8.718, 4.72, 13.185], [10.391, 0.663, 15.938], [8.484, 8.709, 16.897], [8.996, 3.824, 18.289], [6.62, 2.042, 20.561], [4.909, 6.644, 16.412], [4.111, 8.786, 13.559], [2.552, -0.276, 16.368], [7.837, 2.178, 16.585], [5.886, 9.359, 14.1], [9.991, 7.742, 16.354], [6.677, 7.321, 18.638], [2.716, 1.824, 19.153], [2.403, 2.272, 17.295], [8.312, 6.429, 12.472], [3.878, 6.301, 14.898], [1.724, 1.27, 15.9], [6.635, 4.487, 13.577], [7.391, -0.129, 14.982], [0.75, 8.631, 17.24], [2.812, 1.793, 14.404]]}, "run_times": ["melt and quench of 2 cells with the learned potential PET-MAD, 64 runs (172 atoms): 2,460 to 5,323 s each on 4 vCPUs (AMD EPYC, Intel Xeon).", "r²SCAN relaxation, 128 runs (172 atoms): 103 to 619 s each on 16 vCPUs (AMD EPYC, Intel Xeon).", "HSE06 single point, 4 runs (172 atoms): 422 to 573 s each on 16 vCPUs (AMD EPYC)."]}